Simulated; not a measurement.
{"series": "Loss of X from SiClX3 as a radical, in the gas", "what_changes": "the ligand X", "about": "These values are gathered from the members' own records, and the series may have further members that aren't given here. A pair of members is compared in the methods that have both. The methods disagree on it if two put it in opposite orders, each by more than any stated margin, and it's otherwise too close to tell if one is within that margin. Signs are counted likewise. A percentage is null where the mean size is within the margin. Agreement between methods doesn't show that they're right.", "quantities": [{"quantity": "the reaction's enthalpy at 298 K, in kJ/mol", "methods_and_checks": ["Single points, in Gaussian bases, on PBE0-D3(BJ) structures, with shared vibrational and spin–orbit terms. CCSD(T) is in a triple-zeta basis, with MP2's correction to quadruple zeta. A member may never have been made. The check that follows covers only the members that are marked as within it. On 36 measured main-group bond enthalpies (nearly all to H, halogens or alkyls, and none of them to Ga or In), ωB97M-V is off by a mean of 10 kJ/mol (3.1%), and passes the marks that were set beforehand."], "members": [{"member": "SiH3Cl (X = H)", "note": "It's within the check.", "ωB97M-V": 386.1, "PBE0-D3(BJ)": 363.7, "r²SCAN-D4": 364.6, "ωB97M(2)": 386.3, "CCSD(T)": 384.9}, {"member": "SiMe3Cl (X = Me)", "note": "It's within the check.", "ωB97M-V": 397.7, "PBE0-D3(BJ)": 375.2, "r²SCAN-D4": 358.8, "ωB97M(2)": 396.3, "CCSD(T)": 387.4}, {"member": "SiF3Cl (X = F)", "note": "It's within the check.", "ωB97M-V": 670.4, "PBE0-D3(BJ)": 642.5, "r²SCAN-D4": 652.5, "ωB97M(2)": 666.5, "CCSD(T)": 675.1}, {"member": "SiCl(NH2)3 (X = NH2, amido)", "ωB97M-V": 474.7, "PBE0-D3(BJ)": 447.3, "r²SCAN-D4": 436.4, "ωB97M(2)": 474.1, "CCSD(T)": 466.8}, {"member": "SiCl(NMe2)3 (X = NMe2, dimethylamido)", "ωB97M-V": 418.4, "PBE0-D3(BJ)": 387.7, "r²SCAN-D4": 370.6, "ωB97M(2)": 417.9, "CCSD(T)": 414.1}, {"member": "SiCl(OH)3 (X = OH, hydroxo)", "ωB97M-V": 565.9, "PBE0-D3(BJ)": 538.6, "r²SCAN-D4": 537.0, "ωB97M(2)": 565.3, "CCSD(T)": 565.6}, {"member": "SiCl(OMe)3 (X = OMe, methoxo)", "ωB97M-V": 511.7, "PBE0-D3(BJ)": 478.9, "r²SCAN-D4": 473.3, "ωB97M(2)": 513.9, "CCSD(T)": 518.6}, {"member": "SiCl(OiPr)3 (X = OiPr, isopropoxo)", "ωB97M-V": 525.4, "PBE0-D3(BJ)": 491.6, "r²SCAN-D4": 485.8, "ωB97M(2)": 525.2, "CCSD(T)": 529.1}], "agreement": {"margin": 4.0, "all methods": {"on_each_member's_sign": {"agree": 8, "disagree": 0}, "on_each_pair's_order": {"agree": 27, "disagree": 1}}, "PBE0-D3(BJ) against ωB97M-V": {"on_each_member's_sign": {"agree": 8, "disagree": 0}, "on_each_pair's_order": {"agree": 28, "disagree": 0}, "mean_difference": -28.1, "mean_absolute_difference_as_percent_of_the_mean_size": 5.7, "mean_absolute_difference_in_changes_between_members_as_percent_of_their_mean_size": 4.5}, "r²SCAN-D4 against ωB97M-V": {"on_each_member's_sign": {"agree": 8, "disagree": 0}, "on_each_pair's_order": {"agree": 27, "disagree": 1}, "mean_difference": -33.9, "mean_absolute_difference_as_percent_of_the_mean_size": 6.9, "mean_absolute_difference_in_changes_between_members_as_percent_of_their_mean_size": 10.3}, "ωB97M(2) against ωB97M-V": {"on_each_member's_sign": {"agree": 8, "disagree": 0}, "on_each_pair's_order": {"agree": 28, "disagree": 0}, "mean_difference": -0.6, "mean_absolute_difference_as_percent_of_the_mean_size": 0.2, "mean_absolute_difference_in_changes_between_members_as_percent_of_their_mean_size": 1.6}, "CCSD(T) against ωB97M-V": {"on_each_member's_sign": {"agree": 8, "disagree": 0}, "on_each_pair's_order": {"agree": 27, "disagree": 0, "too_close_to_tell": 1}, "mean_difference": -1.09, "mean_absolute_difference_as_percent_of_the_mean_size": 1.0, "mean_absolute_difference_in_changes_between_members_as_percent_of_their_mean_size": 6.5}}}, {"quantity": "the length of the bond that breaks, in Å", "methods_and_checks": ["Relaxed in PBE0-D3(BJ), in the DFT code. On 33 measured gas-phase bond lengths, PBE0-D3(BJ) is off by a mean of 0.009 Å (0.5%), and passes the marks that were set beforehand."], "members": [{"member": "SiH3Cl (X = H)", "PBE0-D3(BJ)": 1.48}, {"member": "SiMe3Cl (X = Me)", "PBE0-D3(BJ)": 1.862}, {"member": "SiF3Cl (X = F)", "PBE0-D3(BJ)": 1.566}, {"member": "SiCl(NH2)3 (X = NH2, amido)", "PBE0-D3(BJ)": 1.705}, {"member": "SiCl(NMe2)3 (X = NMe2, dimethylamido)", "PBE0-D3(BJ)": 1.703}, {"member": "SiCl(OH)3 (X = OH, hydroxo)", "PBE0-D3(BJ)": 1.62}, {"member": "SiCl(OMe)3 (X = OMe, methoxo)", "PBE0-D3(BJ)": 1.613}, {"member": "SiCl(OiPr)3 (X = OiPr, isopropoxo)", "PBE0-D3(BJ)": 1.613}]}]}